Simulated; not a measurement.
{"fragment": "CH3CCH3", "formula": "C3H6", "face": "TiN(100)", "about": "Part of a network of reactions for the thermal atomic layer deposition of TiN on itself. The slab was cut from the crystal at rev-vdW-DF2's lattice (a = 4.230 Å), and is 6.4 Å thick, with its lowest 50% of atoms held and N and Ti outermost. In rev-vdW-DF2 it had the lowest surface energy of 6 endings with the film's own formula, of 6 low-index faces that aren't polar, each in its smallest cell. In rev-vdW-DF2's tests of this slab with Cl, CO and an adatom, a finer k-mesh than the energies' moved an energy of adsorption by up to 0.03 eV (1.4%), a wider cell (where the site was the same) by 0.010 eV (0.5%), and more held layers by 0.12 eV (6.2%), where the percentages are of those energies' mean size. Its low work function can bring the program's warning of density in the vacuum, but 7.5 Å more vacuum moved the energies of NH₃, NH₂ and Br by under 0.001 eV (0.1% of their binding). Vibrations are taken on a rigid slab, so by the reduced mass the stretch of a bond to one of its N, other than H's, can be a quarter or more too low.", "method": "Plane-wave PAW DFT. rev-vdW-DF2 made the structures and vibrations, from starts that learned potentials proposed, and r²SCAN+rVV10, optB88-vdW and RPBE are single points on those structures. optB88-vdW is close kin to rev-vdW-DF2, so their agreement shows little, and RPBE has no dispersion, so it binds large fragments too weakly. A star marks what is adsorbed. Each fragment is alone in its cell on a clean face, where a film that grows is crowded and rough. Energies are electronic, with no zero-point energy unless they say so. The slab is Ti48N48, with its lowest 48 atoms held, in a cell of 1.07 nm² by 22.5 Å, with a dipole correction. Its k-mesh is 2×2 shifted for structures and 3×3 for energies, which are extrapolated from a Gaussian smearing of 0.2 eV. Each energy had a search for lower electronic states. rev-vdW-DF2's also tested for a magnet, and the other methods have spin only where it found one. Free molecules and solids were relaxed in rev-vdW-DF2 too, in cells and meshes of their own, and each method has one cutoff for them and the slab. Atoms count as bonded within 1.22 times the sum of their covalent radii plus 0.1 Å, and hollows of different stacking aren't told apart. Wavenumbers are with the slab held still, so by the reduced mass the stretch of a bond to one of its atoms is too low, by up to about half where that atom is much the lighter.", "search": "The learned potential PET-MAD relaxed 112 starts, which were made by docking it at random sites. It then tried 64 changes to the lowest. Another learned potential relaxed 144 more starts. DFT relaxed 3 of the proposed structures.", "known_errors": ["Against 9 binding energies of H, O and small molecules on Ru, Rh and Ir, derived from measurements, the mean absolute error was 0.33 eV (29% of the mean size) in rev-vdW-DF2, 0.49 (43%) in r²SCAN+rVV10, 0.33 (29%) in optB88-vdW and 0.29 (25%) in RPBE. In rev-vdW-DF2, all of them were too strong. RPBE's error is mostly that of NH₃ and two alkanes, which it binds too weakly or not at all. In rev-vdW-DF2, 7 differences between them of over 0.2 eV (0.61 on average) were 25% off, and 100% had the right sign. So rev-vdW-DF2 missed our pass mark (0.2 eV and 25%, with differences under 50% off and 85% right in sign). Trends between faces are barely tested. No measured case had a halogen, a precursor or a large ligand, or was on Mo or a compound.", "A random 75 early fragments were searched again, about three times as hard and from another seed. In rev-vdW-DF2 that found a state over 0.1 eV lower (3% of a mean formation energy) in 6 of them, by at most 0.8 eV. The larger ones among them had had about 50 to 65 starts on PET-MAD, where later ones have 112."], "formation_energy_eV": {"reaction": "3 CH4(g) → CH3CCH3* + 3 H2(g)", "rev-vdW-DF2": 2.95, "r²SCAN+rVV10": 3.16, "optB88-vdW": 2.94, "RPBE": 4.22, "range": "1.28 eV, 39% of their mean size (0.22 eV without RPBE)", "signs": "agree"}, "in_rev-vdW-DF2": {"bonded": "C to 1 N and 1 Ti", "bonds_to_the_slab_Å": {"C5–N(s)": [1.49], "C5–Ti(s)": [2.2]}, "own_bonds_Å": {"C1–H2": 1.11, "C1–H3": 1.11, "C1–H4": 1.1, "C1–C5": 1.53, "C5–C6": 1.53, "C6–H7": 1.1, "C6–H8": 1.11, "C6–H9": 1.11}, "bader_charge_e": -0.15, "bader_charges_e": {"C1": -0.03, "H2": -0.05, "H3": -0.02, "H4": 0.01, "C5": 0.01, "C6": -0.02, "H7": 0.01, "H8": -0.02, "H9": -0.05}, "work_function_eV": {"clean": 3.17, "with_it": 3.05}, "d_band_centre_of_the_bonded_atoms_when_clean_eV": 0.79, "largest_move_of_a_slab_atom_Å": 0.19, "wavenumbers_cm-1": "131 160 178 252 271 377 390 438 556 867 905 941 1026 1099 1126 1337 1356 1383 1397 1473 1491 2831 2833 2877 2879 2971 2976", "poses_and_their_eV_above_it_on_the_structures_mesh": [["C to 1 N and 1 Ti", 0.0], ["C to 1 Ti", 0.3]], "structure_Å": "C1 0.00 0.00 2.37; H2 -1.02 0.11 1.94; H3 0.15 -1.06 2.65; H4 -0.07 0.58 3.31; C5 1.14 0.55 1.52; C6 2.41 0.48 2.37; H7 2.26 1.04 3.31; H8 2.68 -0.56 2.65; H9 3.31 0.96 1.94; Ti(s) 0.84 2.08 -0.03; N(s) 1.27 -0.08 0.18"}, "run_times": ["a search for a fragment's poses with the learned potential PET-MAD (105 atoms): 420 s on 16 vCPUs (Intel Xeon).", "relaxations with a learned potential, and not DFT (105 atoms): 23 s on one shared H100.", "rev-vdW-DF2 relaxation of a slab, 4 runs (96 to 105 atoms): 72 to 755 s each on 16 vCPUs (AMD EPYC, Intel Xeon).", "rev-vdW-DF2 single point on a slab, with a search for lower electronic states, 3 runs (96 to 105 atoms): 50 to 317 s each on 16 vCPUs (AMD EPYC, Intel Xeon).", "r²SCAN+rVV10 single point on a slab, with a search for lower electronic states, 2 runs (96 to 105 atoms): 125 to 131 s each on 16 vCPUs (AMD EPYC).", "optB88-vdW single point on a slab, with a search for lower electronic states, 2 runs (96 to 105 atoms): 71 to 105 s each on 16 vCPUs (Intel Xeon).", "RPBE single point on a slab, with a search for lower electronic states, 2 runs (96 to 105 atoms): 47 to 57 s each on 16 vCPUs (Intel Xeon).", "rev-vdW-DF2 force constants of an adsorbate by finite differences in the DFT code, 2 runs (105 atoms): 397 to 512 s each on 16 vCPUs (AMD EPYC)."]}